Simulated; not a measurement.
{"formula": "Ba4BiAs2", "space_group": "I-42d", "property": "optical response and colour of a metal", "method": {"name": "r²SCAN+rVV10", "program": "dft", "known_error": "In our tests on 21 metals, its reflectance near 633 nm missed the measured one by 4 percentage points in the median, but by 19 to 28 in copper, TiN and AuAl₂, and in an earlier test by 38 in VN."}, "notes": ["The spectrum is that of independent particles, without local fields or spin–orbit coupling. The free electrons' damping isn't calculated, but taken as 0.1 eV. The transitions between bands are smeared by 0.1 eV, and their lifetimes, which would smooth peaks and dips, are left out.", "A reflectance is a flat surface's at normal incidence, and the colour is that of its mirror reflection in daylight. They and ε are means over polarisations. The film is free-standing and has that mean ε, and the sunlight is AM1.5G. The sphere is far smaller than the wavelength, and a value for a range is a mean over photon energy.", "The lowest plasmon is taken as the first energy at which ε₁ rises through zero with an ε₂ under 2, or under 5 if that zero is sharp. The strongest peak of energy loss can lie far higher. Over 8 eV ε₁ often grazes zero, so the plasmon can be many eV wide, and another zero could have counted. Its energy hasn't been tested against measurement."], "caution": "The crystal's structure or ground state is in some doubt; see the notes after the results.", "values": {"unscreened_plasma_energy_of_free_electrons_eV": 1.47, "least_unscreened_plasma_energy_over_polarisations_eV": 1.4, "polarisation_of_plasmon_and_onset": "none, as they are those of the mean ε", "lowest_plasmon_eV": 10.19, "interband_onset_eV": null, "reflectance_percent": {"450 nm": 31, "550 nm": 34, "633 nm": 31, "650 nm": 29}, "permittivity_at_633_nm": {"ε1": 12, "ε2": 2.4}, "interband_ε2": {"0.5 eV": 18, "0.75 eV": 11, "1 eV": 4.6, "1.25 eV": 1.3, "1.5 eV": 0.7, "2 eV": 3.6, "3 eV": 6.5, "5 eV": 8.7}, "colour_CIELAB": {"L*": 65, "a*": -3, "b*": 3, "C*": 4}, "sunlight_absorbed_by_an_opaque_piece_percent": 71, "daylight_through_a_10_nm_film_percent": 46, "width_of_hyperbolic_range_eV": 0.0, "absorption_of_a_small_sphere_in_water_um2_per_um3": {"400 to 700 nm": 11, "700 to 1350 nm": 7.4}, "mean_interband_ε2_from_800_to_2500_nm": 6.3}, "structure": {"cell": {"a": 10.161, "c": 10.115}, "sites": [["Ba", "16e", 0.0745, 0.1726, 0.3127], ["Bi", "4a", 0, 0, 0], ["As", "8d", 0.3735, 0.25, 0.125]], "relaxed_in": "r²SCAN+rVV10", "starting_structure": "a calculated one from the Alexandria database"}, "ground_state": {"method": "r²SCAN+rVV10", "program": "dft", "energy_above_hull_meV_per_atom": 58, "magnetic_order": "none"}, "notes_on_the_results": {"notes": ["The free electrons' plasma energy is 1.47 eV (1.5 across c and 1.4 along c). The mean ε₁ first rises through zero at 1.13 eV, but with an ε₂ of 2.9 that is too damped to count as a plasmon. With such a loss a zero counts only if its width is under a fifth of its energy, and this one's width is 0.44 eV. The lowest zero that is sharp, or has little loss, is the plasmon at 10.19 eV.", "Up to 8 eV, the mean ε₂ of the transitions between bands has local peaks of 8.4 at 2.4 eV and 11 at 4.3 eV. It is already over 1 at 0.3 eV, the lowest energy that is looked at, so no onset is given. But it falls under 1 higher up. Counting only energies below 5 eV, it stays there longest from 1.31 eV, and that stretch ends at 1.88 eV. A clear window, in which it stays under 1 just above the plasmon, is looked for only where the plasmon lies under 5 eV.", "Between 0.5 and 5 eV, a small sphere of it in water absorbs with its most prominent peak at 1.04 eV, where its cross-section for each volume is 20 μm² per μm³ and ε is −2.5 + 4.4i for the polarisation that absorbs most. By 5 eV that cross-section has risen further, to 55. The sphere's plasmon needs ε₁ near −3.5 and a small ε₂.", "From 4.83 eV to 5.04 eV, ε₁ is negative for one polarisation and positive for another, and that is the widest of several such stretches. But to count as hyperbolic it has to be larger in size than ε₂ in both, and no such range is 0.05 eV wide. Within that stretch it comes nearest at 4.95 eV, where ε is −0.68 + 8.8i across c and 0.68 + 9.2i along c.", "The remaining notes are on the crystal's structure and ground state.", "Spin–orbit coupling takes the ground state's density of states at the Fermi level from 1.09 to 0.83 per eV per atom. So large a change may come from a sharp peak, and is then unreliable."]}, "run_times": {"this_property": ["r²SCAN+rVV10 single point with independent-particle optics (14 atoms, 5×5×5 k-mesh, 263 bands, k·p interpolation between the k-points): 3.2 min on 4 vCPUs (AMD EPYC)."]}}